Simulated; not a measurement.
{"formula": "Rb2S", "space_group": "P6_3/mmc", "property": "lattice thermal conductivity", "of": {"temperature_K": 300}, "method": {"name": "harmonic phonons by finite displacements in r²SCAN+rVV10", "program": "Our DFT code for the forces and phonopy 4.13 for the interpolation, with our own scripts for the force constants and sums", "known_error": "In our tests of r²SCAN, 11 of 136 crystals with a measured structure had an imaginary mode, and in 7 crystals whose lowest mode was at 20i to 73i cm⁻¹, VASP's lay within 9 cm⁻¹ of it."}, "notes": ["The remaining notes are on the crystal's structure and ground state.", "A real form can lie above another if it is made at high pressure or temperature. DFT can also misrank two forms, as r²SCAN puts rutile above anatase, and hcp Co above bcc.", "The gap in r²SCAN+rVV10 is typically 20 to 30% too narrow, by our tests."], "caution": "Some of these results are doubtful; see the notes after them.", "values": {"conductivity_W_per_m_K": null}, "structure": {"cell": {"a": 5.501, "c": 7.243}, "sites": [["Rb", "2a", 0, 0, 0], ["Rb", "2c", "1/3", "2/3", 0.25], ["S", "2d", "1/3", "2/3", 0.75]], "relaxed_in": "r²SCAN+rVV10", "starting_structure": "a calculated one from the Materials Project"}, "ground_state": {"method": "r²SCAN+rVV10", "program": "our DFT code", "energy_above_hull_meV_per_atom": 29, "magnetic_order": "none"}, "notes_on_the_results": {"notes": ["No conductivity was calculated, since the Boltzmann equation needs every phonon to be real.", "There are imaginary modes at 5 of the 12 wavevectors that were calculated. The lowest calculated mode is 30i cm⁻¹ at M. It has 100% of its kinetic energy on Rb. Rb moves furthest. So the crystal would distort at 0 K, unless zero-point motion prevents it. Heat can make such a structure stable, which harmonic phonons can't show.", "The remaining notes are on the crystal's structure and ground state.", "The crystal lies 29 meV per atom above another structure of this formula, a measured one (COD 9009068) in space group Fm-3m."]}, "run_times": {"this_property": ["Our DFT code, r²SCAN+rVV10 single point (6 atoms, 192 k-points): 22 s on 4 vCPUs (Intel Xeon).", "Our DFT code, r²SCAN+rVV10 single point, 44 runs: from 6 s (6 atoms, 192 k-points) to 70 s (24 atoms, 48 k-points) on 16 vCPUs, summing to 17 min.", "Our DFT code, r²SCAN DFPT permittivity and Born charges with their ground state (6 atoms, 100 k-points, further k-points of its own for the field's response): 50 s on 4 vCPUs (Intel Xeon).", "phonopy, phonon spectrum and thermal properties from given force constants (6 atoms): 2 s on 4 vCPUs (AMD EPYC).", "phonopy, phonon density of states from given force constants (6 atoms): 2 s on 4 vCPUs (AMD EPYC).", "Together these used 4.6 vCPU-hours."]}}